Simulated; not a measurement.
{"material": "amorphous SiO₂/largely crystalline HfO₂ with an oxide layer of 75% Sc and 25% Gd", "family": "dipole layers between amorphous silica and largely crystalline hafnia", "design": {"dopant": "Sc", "codopant": "Gd", "share": 25}, "added_cations_1e14_per_cm2": {"Gd": 1.81, "Sc": 5.44}, "method": "Learned potentials made this structure. NEP89 quenched the two films, and PET-MAD relaxed them, and then, with every mass set to 25 u, melted the middle of the stack at 5000 K, held it at 3200 K for 4.5 ps, cooled it to 1400 K in 9 ps and then to 100 K, and relaxed it. r²SCAN in VASP at 420 eV (PAW, Γ point, dipole correction) then relaxed it for up to 12 steps, towards 0.12 eV/Å. Atoms tagged 0 stayed where the potentials put them, and those tagged 2 moved as one body. A threshold shift is the vacuum step of a blank, which is the same stack with a layer of HfO₂, less this stack's. The learned potential is poor for open 4f shells, so it melted Y in place of Gd, and only the DFT relaxation tells the two apart. There Gd is trivalent, with its 4f electrons held in the core, so their levels are left out of the gap. Our DFT code has no PAW file of Eu, Gd or Yb with 4f in the core, so VASP calculated these cells. The undoped ones are our DFT code's.", "check_against_measurements": "This method missed its check: for six elements, differences between mean shifts were 0.32 V off, where 0.25 was allowed and predicting no change gives 0.44. That supports a large change's direction, and not its size. The other quantities are unchecked. Measured with Gd alone, in other stacks: about −0.35 V from a cap of unknown dose, though +0.11 V without the gate's silicon overlayer (Caraveo-Frescas et al., Applied Physics Letters, 2012). Measured with Sc alone, in other stacks: −0.05 V for a whole film of its oxide, with fixed charge taken out (Adachi et al., ECS Transactions 11(4), 157, 2007).", "limits": "There is no silicon channel, gate metal or fixed charge, and the layer was put at the interface by hand. The potentials have no explicit long-range electrostatics. PET-MAD's energies favour large dipoles more than r²SCAN's do, so it probably exaggerates differences between layers. The slab's free faces can set its gap. The melt's height is fixed by an assumed volume for each oxide, which the added thickness mostly repeats.", "note": "This is one small glass. Its step scatters from glass to glass by 0.6 to 1.2 V, depending on the layer, so only the mean of many is a prediction. A state's shares are of its weight inside VASP's PAW spheres, and another division would give other shares.", "zero_of_the_shifts": "The blank only adds HfO₂ to HfO₂, which should shift nothing, yet its vacuum step lies 0.26 ± 0.05 V from that of the stack with no layer, for an unknown cause. So the zero of these shifts is unsure by about that much, and those from the blank were mostly more negative than the measured ones.", "threshold_shift_of_all_cells_V": {"mean": -0.302, "standard_error": 0.073, "cells": 128, "mean_from_the_stack_with_no_layer": -0.037}, "r2SCAN": {"vacuum_step_hafnia_less_silica_eV": -0.53, "slab_gap_eV": 4.363, "highest_filled_state_shares": {"O": 0.95, "Si": 0.0, "Hf": 0.05, "Sc": 0.0, "Gd": 0.0}, "lowest_empty_state_shares": {"O": 0.08, "Si": 0.0, "Hf": 0.29, "Sc": 0.63, "Gd": 0.01}, "threshold_shift_V": -1.469, "largest_force_left_eV_per_angstrom": 0.192, "dopants": {"Gd": {"effective_coordination_number": 5.31, "oxygen_bond_angstrom": 2.235, "share_of_its_oxygens_on_Si": 0.18, "share_of_its_oxygens_on_Hf": 0.82}, "Sc": {"effective_coordination_number": 4.8, "oxygen_bond_angstrom": 2.063, "share_of_its_oxygens_on_Si": 0.14, "share_of_its_oxygens_on_Hf": 0.76}}, "Si_O_Si_bridges": 45, "oxygens_on_one_Si": 6, "O_O_bonds": 0}, "HSE06_on_that_structure": {"slab_gap_eV": 5.456}, "structure_from_the_learned_potentials": {"cell_angstrom": [10.5, 10.5, 29.0], "elements": "O O O O Si O O Si O O O Si O O Si O O Si O O O O O O O O O O Si O Si O Si O O Si O Si O O O O Si O Si O O Si O O Si Si Si O O Si O O O O O Si Si O Si Si O Si Si Si O O O O O O O O O O O Hf Hf O Hf Hf O O O O O O O O O O O O O Hf O Hf O Hf O O O Hf O O O O Hf O O O O O Hf O Hf O Hf Hf Hf Hf Hf Hf Hf Hf O O O Hf Hf O O Hf O O O Hf O Hf Sc Gd O Sc O O O O Sc O O O Sc Gd O O O O Sc Sc", "tags": "10111101010011110011001101001001100010001001010101010111000000010100100111211111222121211122212122222212121112221111221211211111212212222222111211111111111111111111", "positions_angstrom": [[1.2, 2.034, 9.88], [8.316, 8.392, 5.545], [5.218, 3.683, 11.721], [0.762, 9.84, 12.72], [1.526, 2.639, 11.345], [8.148, 3.43, 12.509], [6.318, 6.711, 5.366], [4.176, 3.635, 10.521], [1.421, 1.264, 5.62], [6.476, 0.929, 10.143], [6.534, 1.057, 6.045], [5.37, 5.598, 6.058], [4.179, 10.034, 10.357], [5.262, 8.107, 11.681], [1.11, 0.69, 13.545], [0.134, 3.202, 11.931], [9.181, 1.003, 5.686], [1.27, 0.757, 8.917], [9.741, 5.964, 12.87], [8.857, 1.249, 11.19], [0.269, 9.429, 5.821], [5.67, 9.144, 5.853], [1.969, 1.553, 12.455], [3.733, 7.455, 9.412], [2.613, 5.385, 7.661], [7.814, 7.462, 12.073], [7.86, 4.992, 8.222], [8.038, 2.604, 7.403], [6.625, 8.448, 12.527], [3.978, 0.631, 5.821], [2.709, 4.539, 6.277], [9.157, 6.128, 10.197], [3.97, 8.453, 10.707], [3.137, 3.019, 6.574], [5.168, 0.045, 8.118], [8.206, 8.943, 8.445], [1.147, 9.969, 9.937], [0.126, 0.5, 6.204], [1.202, 4.577, 5.684], [2.591, 0.856, 7.99], [2.667, 3.737, 11.151], [9.595, 8.329, 7.866], [6.825, 8.054, 6.127], [6.522, 8.684, 14.125], [2.78, 1.459, 6.489], [4.294, 4.896, 9.516], [8.992, 4.563, 5.883], [9.3, 6.875, 11.64], [10.44, 6.802, 5.892], [4.294, 2.181, 9.718], [10.389, 5.257, 6.365], [1.102, 9.068, 11.32], [3.793, 6.082, 8.502], [10.403, 8.009, 11.261], [9.152, 3.552, 9.894], [7.722, 0.163, 10.767], [3.939, 5.173, 5.389], [8.042, 10.459, 7.88], [7.034, 8.044, 7.756], [0.086, 0.824, 7.816], [4.993, 6.322, 7.458], [9.786, 8.22, 6.251], [7.77, 4.099, 6.873], [8.176, 9.284, 10.016], [9.235, 4.966, 9.092], [4.966, 0.715, 9.57], [6.305, 4.276, 6.214], [5.329, 0.082, 6.495], [9.147, 2.904, 11.37], [7.97, 1.132, 6.768], [10.423, 5.112, 8.0], [2.564, 8.381, 11.512], [4.534, 5.232, 18.042], [9.958, 3.522, 19.957], [5.799, 7.013, 23.58], [7.28, 6.917, 19.626], [1.957, 3.682, 16.175], [4.753, 3.492, 19.996], [4.622, 1.798, 18.063], [9.349, 6.427, 15.956], [8.561, 1.762, 21.817], [1.841, 8.758, 23.206], [4.428, 0.01, 22.107], [7.655, 10.44, 16.104], [9.675, 3.512, 22.107], [6.012, 5.185, 19.535], [5.84, 5.256, 21.624], [2.058, 10.424, 19.682], [7.314, 8.461, 17.644], [5.021, 7.072, 16.09], [8.241, 7.008, 23.632], [2.989, 0.009, 23.63], [3.312, 5.26, 21.818], [9.962, 5.128, 18.048], [0.548, 7.011, 23.578], [9.952, 7.01, 19.826], [5.799, 3.509, 23.582], [0.591, 8.758, 21.621], [2.989, 3.509, 23.634], [1.841, 5.259, 23.206], [8.24, 0.009, 23.63], [7.093, 8.758, 23.207], [4.72, 0.024, 19.939], [1.842, 1.757, 23.206], [4.788, 8.724, 18.094], [0.59, 5.26, 21.62], [9.93, 1.602, 17.543], [0.807, 8.804, 19.432], [7.287, 5.192, 17.716], [3.312, 1.761, 21.818], [8.563, 8.759, 21.817], [8.561, 5.26, 21.816], [8.618, 10.438, 18.0], [7.218, 10.43, 19.448], [6.861, 4.983, 14.532], [6.542, 1.839, 14.349], [8.24, 3.511, 23.634], [5.839, 1.751, 21.624], [3.399, 7.09, 18.319], [0.589, 1.75, 21.622], [0.879, 5.299, 19.532], [7.283, 1.938, 17.817], [7.092, 1.758, 23.208], [6.169, 8.652, 19.557], [0.748, 2.08, 15.987], [8.737, 6.928, 18.068], [3.363, 3.442, 17.65], [6.029, 1.831, 19.55], [4.426, 3.511, 22.11], [3.475, 10.446, 18.213], [2.989, 7.009, 23.632], [5.84, 8.757, 21.624], [2.264, 8.75, 17.847], [9.678, 0.01, 22.105], [7.092, 5.259, 23.208], [3.312, 8.759, 21.817], [0.549, 3.511, 23.576], [4.427, 7.011, 22.107], [5.799, 0.01, 23.58], [0.548, 0.01, 23.578], [9.9, 10.457, 19.839], [5.94, 8.823, 16.131], [7.242, 3.545, 19.8], [9.678, 7.01, 22.105], [6.323, 3.511, 13.288], [8.097, 0.454, 14.094], [2.066, 3.696, 19.227], [5.869, 1.655, 16.28], [9.981, 3.748, 15.465], [4.89, 3.467, 16.102], [2.179, 1.538, 17.536], [1.895, 0.752, 14.942], [8.597, 3.505, 18.368], [2.03, 7.056, 19.829], [1.945, 5.849, 17.626], [4.793, 10.438, 16.265], [8.854, 5.143, 14.422], [0.849, 1.753, 19.438], [4.728, 6.986, 19.97], [9.844, 8.754, 17.904], [10.161, 1.247, 14.151], [7.212, 10.004, 12.186], [0.533, 5.291, 16.338], [5.801, 5.262, 16.253]]}, "structure_after_r2SCAN": {"cell_angstrom": [10.5, 10.5, 29.0], "elements": "O O O O Si O O Si O O O Si O O Si O O Si O O O O O O O O O O Si O Si O Si O O Si O Si O O O O Si O Si O O Si O O Si Si Si O O Si O O O O O Si Si O Si Si O Si Si Si O O O O O O O O O O O Hf Hf O Hf Hf O O O O O O O O O O O O O Hf O Hf O Hf O O O Hf O O O O Hf O O O O O Hf O Hf O Hf Hf Hf Hf Hf Hf Hf Hf O O O Hf Hf O O Hf O O O Hf O Hf Sc Gd O Sc O O O O Sc O O O Sc Gd O O O O Sc Sc", "tags": "10111101010011110011001101001001100010001001010101010111000000010100100111211111222121211122212122222212121112221111221211211111212212222222111211111111111111111111", "positions_angstrom": [[1.189, 2.058, 9.837], [8.316, 8.392, 5.545], [5.226, 3.657, 11.726], [0.765, 9.787, 12.659], [1.55, 2.624, 11.306], [8.187, 3.536, 12.501], [6.318, 6.711, 5.366], [4.185, 3.641, 10.526], [1.421, 1.264, 5.62], [6.465, 0.938, 10.145], [6.534, 1.057, 6.045], [5.37, 5.598, 6.058], [4.194, 10.03, 10.357], [5.301, 8.026, 11.563], [1.245, 0.618, 13.44], [0.162, 3.132, 11.943], [9.181, 1.003, 5.686], [1.27, 0.757, 8.917], [9.904, 5.948, 12.765], [8.809, 1.252, 11.257], [0.269, 9.429, 5.821], [5.67, 9.144, 5.853], [2.059, 1.468, 12.311], [3.702, 7.477, 9.356], [2.613, 5.385, 7.661], [7.88, 7.421, 12.026], [7.86, 4.992, 8.222], [8.038, 2.604, 7.403], [6.64, 8.349, 12.45], [3.978, 0.631, 5.821], [2.709, 4.539, 6.277], [9.143, 6.149, 10.145], [3.986, 8.441, 10.663], [3.137, 3.019, 6.574], [5.168, 0.045, 8.118], [8.206, 8.943, 8.445], [1.181, 9.965, 9.91], [0.126, 0.5, 6.204], [1.202, 4.577, 5.684], [2.591, 0.856, 7.99], [2.667, 3.752, 11.139], [9.595, 8.329, 7.866], [6.825, 8.054, 6.127], [6.498, 8.472, 14.04], [2.78, 1.459, 6.489], [4.302, 4.91, 9.526], [8.992, 4.563, 5.883], [9.36, 6.858, 11.584], [10.44, 6.802, 5.892], [4.283, 2.19, 9.708], [10.389, 5.257, 6.365], [1.132, 9.032, 11.263], [3.793, 6.082, 8.502], [10.426, 8.001, 11.153], [9.175, 3.557, 9.907], [7.694, 0.158, 10.78], [3.939, 5.173, 5.389], [8.042, 10.459, 7.88], [7.034, 8.044, 7.756], [0.086, 0.824, 7.816], [4.993, 6.322, 7.458], [9.786, 8.22, 6.251], [7.77, 4.099, 6.873], [8.18, 9.303, 10.008], [9.235, 4.966, 9.092], [4.957, 0.725, 9.567], [6.305, 4.276, 6.214], [5.329, 0.082, 6.495], [9.154, 2.914, 11.39], [7.97, 1.132, 6.768], [10.423, 5.112, 8.0], [2.593, 8.358, 11.487], [4.721, 5.029, 17.844], [10.181, 3.421, 19.731], [6.027, 6.881, 23.338], [7.52, 6.752, 19.431], [2.148, 3.585, 15.939], [4.976, 3.349, 19.788], [4.841, 1.709, 17.822], [9.509, 6.332, 15.764], [8.789, 1.63, 21.575], [2.069, 8.626, 22.964], [4.656, -0.122, 21.865], [7.744, 10.278, 15.963], [9.903, 3.38, 21.864], [6.228, 5.033, 19.322], [6.068, 5.124, 21.382], [2.258, 10.272, 19.456], [7.481, 8.245, 17.426], [5.002, 6.973, 16.085], [8.469, 6.876, 23.39], [3.217, -0.123, 23.388], [3.54, 5.128, 21.576], [10.194, 5.032, 17.826], [0.776, 6.879, 23.336], [10.187, 6.893, 19.591], [6.027, 3.377, 23.339], [0.819, 8.626, 21.379], [3.217, 3.377, 23.392], [2.069, 5.127, 22.964], [8.468, -0.123, 23.388], [7.321, 8.626, 22.965], [4.909, -0.023, 19.725], [2.069, 1.625, 22.964], [5.003, 8.678, 17.938], [0.817, 5.128, 21.378], [10.121, 1.47, 17.338], [1.042, 8.647, 19.19], [7.475, 5.063, 17.5], [3.54, 1.629, 21.575], [8.791, 8.627, 21.575], [8.789, 5.128, 21.574], [8.831, 10.316, 17.845], [7.405, 10.261, 19.219], [6.986, 5.009, 14.396], [6.817, 1.727, 14.189], [8.468, 3.379, 23.392], [6.067, 1.619, 21.382], [3.651, 6.976, 18.009], [0.817, 1.618, 21.38], [1.111, 5.219, 19.298], [7.506, 1.791, 17.63], [7.32, 1.626, 22.966], [6.413, 8.46, 19.354], [0.926, 2.002, 15.825], [8.95, 6.798, 17.834], [3.561, 3.301, 17.389], [6.231, 1.705, 19.333], [4.654, 3.378, 21.868], [3.678, 10.342, 18.023], [3.217, 6.877, 23.389], [6.068, 8.625, 21.382], [2.497, 8.643, 17.612], [9.906, -0.122, 21.863], [7.32, 5.127, 22.966], [3.54, 8.627, 21.575], [0.777, 3.379, 23.334], [4.655, 6.879, 21.865], [6.027, -0.122, 23.338], [0.776, -0.122, 23.336], [10.094, 10.324, 19.604], [6.039, 8.702, 16.022], [7.457, 3.419, 19.575], [9.906, 6.878, 21.863], [6.318, 3.458, 13.333], [8.33, 0.279, 13.979], [2.286, 3.625, 18.933], [6.089, 1.5, 16.093], [10.127, 3.645, 15.338], [5.1, 3.347, 15.758], [2.397, 1.443, 17.317], [2.074, 0.638, 14.801], [8.823, 3.396, 18.139], [2.261, 6.94, 19.569], [2.153, 5.811, 17.348], [4.932, 10.323, 16.054], [8.981, 4.998, 14.24], [1.074, 1.648, 19.216], [4.959, 6.847, 19.702], [10.033, 8.629, 17.679], [10.337, 1.23, 14.07], [7.174, 9.927, 12.156], [0.737, 5.227, 16.091], [5.935, 5.175, 16.103]]}, "run_times": ["melt and quench of 2 cells with the learned potential PET-MAD, 64 runs (164 atoms): 2,049 to 6,253 s each on 4 vCPUs (AMD EPYC, Intel Xeon).", "r²SCAN relaxation in VASP, 128 runs (164 atoms): 1,185 to 4,456 s each on 16 vCPUs (AMD EPYC, Intel Xeon).", "HSE06 single point in VASP, 4 runs (164 atoms): 1,251 to 1,996 s each on 16 vCPUs (AMD EPYC, Intel Xeon)."]}